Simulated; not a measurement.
{"formula": "Sr2Cu3ZnSn4", "space_group": "P-4m2", "property": "plasma frequency and Fermi velocity", "method": {"name": "r²SCAN", "program": "The DFT code and BoltzTraP2 26.3.1", "known_error": "In our tests on 28 metals, its plasma frequencies missed the measured ones by 13% in the median and were mostly too high, most of all in the magnets Fe and FeSn, at 1.7 and 2.6 times the measured."}, "notes": ["BoltzTraP2 interpolated the bands from 1507 irreducible k-points. The sums over the Fermi surface are at 300 K, without spin–orbit coupling. The plasma frequency is Drude's, unscreened. All electrons are taken to have one mean free path λ, which isn't calculated. Correlations that make electrons heavier are left out."], "structure": {"cell": {"a": 4.51, "c": 11.065}, "sites": [["Sr", "2g", 0, 0.5, 0.2457], ["Cu", "1a", 0, 0, 0], ["Cu", "2g", 0, 0.5, 0.6331], ["Zn", "1b", 0.5, 0.5, 0], ["Sn", "1c", 0.5, 0.5, 0.5], ["Sn", "1d", 0, 0, 0.5], ["Sn", "2g", 0, 0.5, 0.8674]], "relaxed_in": "r²SCAN", "starting_structure": "a calculated one from the Alexandria database"}, "values": {"plasma_frequency_eV": 5.19, "rms_fermi_velocity_1e5_m_per_s": 8.23, "resistivity_times_mean_free_path_1e-16_ohm_m2": 15.4, "lowest_plasma_frequency_eV": 3.88, "highest_plasma_frequency_eV": 5.74, "resistivity_times_mean_free_path_along_best_axis_1e-16_ohm_m2": 12.6, "resistivity_times_mean_free_path_along_worst_axis_1e-16_ohm_m2": 27.6}, "ground_state": {"method": "r²SCAN", "program": "dft", "energy_above_hull_meV_per_atom": 22, "magnetic_order": "none"}, "notes_on_the_results": {"notes": ["The plasma frequency is 5.74 eV in the ab plane and 3.88 along c, with a root mean square of 5.19. On their own k-mesh, these sums have 0.34 states per eV and atom at the Fermi level.", "The resistivity times λ is 12.6 × 10⁻¹⁶ Ω m² in the ab plane and 27.6 along c, with a harmonic mean of 15.4."]}, "run_times": {"this_property": ["r²SCAN single point with band energies (10 atoms, 196 k-points, bands at 42 k-points): 38 s on 4 vCPUs (Intel Xeon).", "r²SCAN single point with band energies, 8 runs (10 atoms, 196 k-points): from 15 s (bands at 105 k-points) to 77 s (bands at 1,507 k-points) on 16 vCPUs, summing to 5.2 min.", "BoltzTraP2, band interpolation and Boltzmann transport, 5 runs (10 atoms): from 6 s (5 bands, 105 irreducible k-points) to 20 s (5 bands, 1,507 irreducible k-points) on 4 vCPUs (Intel Xeon), summing to 48 s.", "Together these used 88 vCPU-minutes."]}}